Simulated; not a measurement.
{"formula": "Mn3GeO6", "space_group": "R3", "property": "band gap and magnetic moments under pressure", "method": {"name": "r²SCAN+U (U = 1.7 eV on Mn), from cells of slightly less and more volume with the shape and atoms relaxed, at 0 K", "program": "dft", "known_error": "In our tests of r²SCAN on nine mostly stiff crystals without moments, the gap's dE/d ln V was on average 1.0 eV from the measured one and its dE/dP 7 meV per GPa, though a soft crystal's error per GPa can be many times that, and those tests say nothing of a magnet's slopes."}, "notes": ["The remaining notes are on the crystal's structure and ground state.", "In our tests on oxides, the gap in r²SCAN with a U missed measured ones by 0.5 eV on average, and was about as often too wide as too narrow.", "r²SCAN+U can choose the wrong magnetic order, or give one to a crystal that really has none."], "structure": {"cell": {"a": 5.023, "c": 14.259}, "sites": [["Mn", "3a", 0, 0, 0], ["Mn", "3a", 0, 0, 0.2052], ["Mn", "3a", 0, 0, 0.4805], ["Ge", "3a", 0, 0, 0.6836], ["O", "9b", 0.0159, 0.6316, 0.2657], ["O", "9b", 0.0429, 0.3437, 0.7487]], "relaxed_in": "r²SCAN+U (U = 1.7 eV on Mn)", "starting_structure": "a calculated one from the Alexandria database"}, "values": {"gap_slope_with_pressure_meV_per_GPa": -7.3, "gap_slope_with_log_volume_eV": 1.32, "least_direct_gap_slope_with_log_volume_eV": 1.47, "log_moment_slope_with_log_volume": 0.23, "hydrostatic_bulk_modulus_GPa": 179}, "ground_state": {"method": "r²SCAN+U", "program": "dft", "energy_above_hull_meV_per_atom": 25, "band_gap_eV": 1.21, "magnetic_order": "ferrimagnetic"}, "notes_on_the_results": {"notes": ["With 2% less and more volume (steps of 0.02 in ln V), and the shape and atoms relaxed, in the same magnetic order, the pressure changes by +3.75 and −3.41 GPa, which is a bulk modulus of 179 GPa. Each 1% of volume changes a by 0.27% and c by 0.46%.", "The r²SCAN+U gap changes by −25 meV when squeezed and by +28 meV when stretched, so dE/d ln V is 1.32 eV and dE/dP is −7.3 meV per GPa.", "The least direct gap changes by −28 meV when squeezed and by +31 meV when stretched, so its dE/d ln V is 1.47 eV and its dE/dP is −8.2 meV per GPa.", "The integral of the spin density's size, which is 1.30 μB per atom, changes by −0.46% when squeezed and by +0.45% when stretched, so d ln m/d ln V is 0.23. The net moment doesn't change."]}, "run_times": {"this_property": ["r²SCAN+U relaxation in a fixed cell, 5 runs (10 atoms, 432 k-points, spin-polarised): from 15 s (2 steps) to 44 s (6 steps) on 16 vCPUs, summing to 2.3 min.", "r²SCAN+U single point with band energies, 3 runs (10 atoms, 432 k-points, spin-polarised): from 12 s (bands at 41 k-points) to 16 s (bands at 55 k-points) on 16 vCPUs (AMD EPYC), summing to 42 s.", "Together these used 48 vCPU-minutes."]}}